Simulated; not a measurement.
{"subject": "Segregation of W in place of Si to the coincidence interface of tetragonal WSi2(110) with Si-terminated 3C-SiC(111)", "series": ["Guests in place of Si at the coincidence interface of tetragonal WSi2(110) with Si-terminated 3C-SiC(111), in which the guest changes", "W in place of Si at the interfaces of WSi2 (C11b), in which the other material or the faces that meet changes"], "method": "Plane-wave PAW r²SCAN, at a cutoff of 390 eV, with no spin–orbit coupling, zero-point energy or entropy. The periodic cell has 144 sites and one guest for every 0.71 nm² of the interface, 9.0 Å from its images. Its size is fixed, and its second interface, whose atoms are held, is 13.6 Å away across the WSi2. The learned potential PET-MAD proposed forms at the interface from 63 starts. r²SCAN relaxed 7 of those forms, mostly the likeliest to be lowest. The perfect crystal, in a cell of 81 sites, was searched likewise. A guest beside a vacancy wasn't tried, and a large one may lie lower there. Nor was it tried on the sites of the SiC or inside that, where it may lie lower. Relaxations ran to 0.015 eV/Å, looser than the program's default, on 6 k-points with a Gaussian smearing of 0.25 eV. Each energy is a single point on 35 k-points, at a smearing of 0.15 eV, with a search for lower electronic states, extrapolated to no smearing. In those the program solves a few k-points and interpolates to the rest, which isn't its default, and the search's trials take a coarser mesh. The other cells' meshes are about as dense. The other methods are such single points on r²SCAN's lowest structures, scaled to their own volume of WSi2: PBEsol (390 eV, lengths × 0.9988) and RPBE (390 eV, lengths × 1.011). Neighbours are an element's atoms up to 1.25 times as far as its nearest. A segregation energy is a form's energy less that of the guest's lowest form in the perfect crystal, so a negative one means that the interface binds it. The perfect crystal's lowest form was also relaxed in r²SCAN in a cell of 432 sites. That changes its lowest energy by -0.16 eV in r²SCAN, -0.10 eV in PBEsol and -0.10 eV in RPBE, and the segregation energies count from there. Whether the guest would dissolve or precipitate isn't tested.", "known_errors": "In our tests on 6 cases at interfaces, twice the area moved the lowest segregation energy by 0.04 eV on average (8% of the mean size, and at most 0.11 eV), and the change in the work of separation by 0.07 eV on average (8% of the mean size, and at most 0.18 eV). Harder searches on other potentials found a form over 0.05 eV lower, in the bulk or at the interface, in none of 20 random cases, and on the faces in 4 of 20. None of those tests had a compound wire or SiO2. In MoSi2 and WSi2 a defect's energy can converge slowly with the cell's size. So a weak binding's sign may differ at a lower coverage. ", "lab_check": "Too few measurements could be compared to pass or fail our segregation energies at interfaces. Against the only one, a loosely measured enthalpy at Al's interface with Al₂O₃, r²SCAN bound the guest too weakly, by 57% of the measured size.", "clean_interface": {"method": "r²SCAN", "surface_cells_of_wire_and_partner": [4, 9], "angle_between_their_shortest_lattice_vectors_deg": 0.2, "wire_strain_percent": 0, "partner_principal_strains_percent": [-1.7, -2.5], "wire_thickness_A": 13.6, "partner_thickness_A": 10.5, "wire_atoms_in_a_full_layer": 12, "wire_atoms_added_at_the_interface": 0, "wires_outer_layers": [{"atoms": 12, "spacing_from_the_partners_first_layer_A": 2.44}], "pairs_across_the_interface": {"Si-C": {"shortest_A": 3.12}, "Si-Si": {"shortest_A": 2.34, "within_2.66_A": {"pairs_per_nm2": 2.8, "mean_A": 2.35}}, "W-C": {"shortest_A": 3.35}, "W-Si": {"shortest_A": 2.52, "within_3.28_A": {"pairs_per_nm2": 9.9, "mean_A": 2.79}}}, "work_of_separation_J_m2": 3.45, "work_of_parting_one_layer_within_the_wire_J_m2": 3.96, "found_by": "learned potentials' searches over translations and the number of the wire's formula units, with the lowest forms relaxed in r²SCAN. The orientation and termination were chosen, and the interface was kept sharp."}, "in_the_perfect_crystal": [{"form": "in place of Si", "r²SCAN": {"site_without_the_guest": {"neighbours": "9 Si at a mean 2.88 Å and 5 W at a mean 2.61 Å", "Voronoi_volume_A3": 13.4}, "guest_to_neighbours_A": {"Si": [2.6, 2.67, 2.67, 2.67, 2.68, 3.2, 3.2, 3.21, 3.21], "W": [2.62, 2.63, 2.64, 2.64, 2.64]}, "guest_Voronoi_volume_A3": 13.9, "largest_move_of_the_host_A": 0.04, "guest_Bader_charge_e": 0.38, "guest_Hirshfeld_moment_muB": 0.0}, "PBEsol": {"guest_Hirshfeld_moment_muB": 0.0}, "RPBE": {"guest_Hirshfeld_moment_muB": 0.0}}], "at_the_interface": [{"form": "in place of Si, 0.6 Å from the plane", "such_places_per_nm2": 2.82, "r²SCAN": {"site_without_the_guest": {"neighbours": "8 Si at a mean 2.82 Å, 4 W at a mean 2.62 Å and 1 C at a mean 3.15 Å", "Voronoi_volume_A3": 14.3}, "guest_off_that_site_A": 0.67, "guest_to_neighbours_A": {"C": [2.37], "Si": [2.54, 2.55, 2.65, 2.67, 2.73, 2.91, 3.1], "W": [2.62, 2.7, 2.75, 3.15]}, "guest_Voronoi_volume_A3": 14.5, "largest_move_of_the_host_A": 0.19, "guest_Bader_charge_e": 0.46, "guest_Hirshfeld_moment_muB": 0.0, "segregation_energy_eV": -3.35}, "PBEsol": {"guest_Hirshfeld_moment_muB": 0.0}, "RPBE": {"guest_Hirshfeld_moment_muB": 0.0}}, {"form": "in place of Si, 0.7 Å from the plane", "such_places_per_nm2": 1.41, "r²SCAN": {"site_without_the_guest": {"neighbours": "8 Si at a mean 2.83 Å, 4 W at a mean 2.61 Å and 1 C at a mean 3.12 Å", "Voronoi_volume_A3": 14.3}, "guest_off_that_site_A": 0.62, "guest_to_neighbours_A": {"C": [2.41], "Si": [2.55, 2.55, 2.65, 2.65, 2.7, 2.96, 3.05], "W": [2.58, 2.75, 2.75, 3.19]}, "guest_Voronoi_volume_A3": 14.5, "largest_move_of_the_host_A": 0.13, "guest_Bader_charge_e": 0.45, "guest_Hirshfeld_moment_muB": 0.0, "segregation_energy_eV": -3.31}}, {"form": "in place of Si, 1.2 Å from the plane", "such_places_per_nm2": 1.41, "r²SCAN": {"site_without_the_guest": {"neighbours": "4 W at a mean 2.62 Å, 8 Si at a mean 2.83 Å and 3 C at a mean 3.60 Å", "Voronoi_volume_A3": 14.5}, "guest_off_that_site_A": 0.39, "guest_to_neighbours_A": {"Si": [2.62, 2.65, 2.65, 2.67, 2.67, 2.96], "W": [2.64, 2.69, 2.69, 2.89], "C": [2.85]}, "guest_Voronoi_volume_A3": 14.9, "largest_move_of_the_host_A": 0.14, "guest_Bader_charge_e": 0.33, "guest_Hirshfeld_moment_muB": 0.0, "segregation_energy_eV": -3.13}}, {"form": "in place of Si, 1.0 Å from the plane (the roomiest site)", "such_places_per_nm2": 1.41, "r²SCAN": {"site_without_the_guest": {"neighbours": "5 Si at a mean 2.61 Å and 4 W at a mean 2.68 Å", "Voronoi_volume_A3": 14.8}, "guest_to_neighbours_A": {"Si": [2.51, 2.62, 2.67, 2.67, 2.73], "W": [2.58, 2.59, 2.59, 2.8]}, "guest_Voronoi_volume_A3": 14.8, "largest_move_of_the_host_A": 0.09, "guest_Bader_charge_e": 0.28, "guest_Hirshfeld_moment_muB": 0.0, "segregation_energy_eV": -3.11}}, {"form": "in place of Si, 0.6 Å from the plane", "such_places_per_nm2": 2.82, "r²SCAN": {"site_without_the_guest": {"neighbours": "7 Si at a mean 2.77 Å, 4 W at a mean 2.62 Å and 3 C at a mean 3.60 Å", "Voronoi_volume_A3": 14.4}, "guest_off_that_site_A": 0.72, "guest_to_neighbours_A": {"C": [2.43], "Si": [2.5, 2.55, 2.57, 2.71, 2.73, 2.89, 3.08], "W": [2.64, 2.73, 2.88, 3.25]}, "guest_Voronoi_volume_A3": 14.8, "largest_move_of_the_host_A": 0.26, "guest_Bader_charge_e": 0.26, "guest_Hirshfeld_moment_muB": 0.0, "segregation_energy_eV": -2.84}}, {"form": "in place of Si, 1.0 Å from the plane", "such_places_per_nm2": 1.41, "r²SCAN": {"site_without_the_guest": {"neighbours": "5 Si at a mean 2.60 Å and 4 W at a mean 2.66 Å", "Voronoi_volume_A3": 14.5}, "guest_to_neighbours_A": {"Si": [2.49, 2.63, 2.66, 2.68, 2.68], "W": [2.57, 2.58, 2.58, 2.71]}, "guest_Voronoi_volume_A3": 14.3, "largest_move_of_the_host_A": 0.12, "guest_Bader_charge_e": 0.3, "guest_Hirshfeld_moment_muB": 0.0, "segregation_energy_eV": -2.39}}, {"form": "in place of Si, 3.5 Å from the plane (the tightest site)", "such_places_per_nm2": 1.41, "r²SCAN": {"site_without_the_guest": {"neighbours": "5 W at a mean 2.59 Å and 9 Si at a mean 2.88 Å", "Voronoi_volume_A3": 13.2}, "guest_to_neighbours_A": {"W": [2.53, 2.59, 2.63, 2.64, 2.65], "Si": [2.62, 2.67, 2.67, 2.67, 2.74, 3.15, 3.15, 3.27, 3.27]}, "guest_Voronoi_volume_A3": 13.8, "largest_move_of_the_host_A": 0.09, "guest_Bader_charge_e": 0.37, "guest_Hirshfeld_moment_muB": 0.0, "segregation_energy_eV": -0.96}}], "lowest_form": {"segregation_energy_eV": {"r²SCAN": -3.35, "PBEsol": -3.2, "RPBE": -2.99}, "agreement": "The methods agree on the sign. In r²SCAN, PBEsol and RPBE the interface binds the guest. They span 0.36 eV, or 11% of the largest."}, "cohesion": {"method": "The cell is parted between its two materials by 13 Å of vacuum, with a dipole correction, and relaxed. The change in the work of separation is the guest's energy on the faces less that in its lowest form at the interface (Rice and Wang's measure), so a positive one strengthens it and a negative one embrittles it. This is ideal brittle parting, with no plasticity, and it matters only as far as the guest gathers there. r²SCAN relaxed 2 of the potential's forms on the faces. The two materials stay joined at the cell's second interface.", "lab_check": "This sort missed its lab check, of the sign of a guest's effect on adhesion. With the guest in the lowest form that counted on either face, r²SCAN (in some cases r²SCAN+rVV10) had the right sign in 12 of 13 cases where it lowers a measured adhesion, and in 6 of 11 where it raises one (3 of 11 before we found values on oxides' faces unsound, and stopped counting them). With the guest kept on the wire's face those were 9 of 13 and 9 of 11. Most of the measurements are loose, and a bare face can be far more reactive than a real one.", "doubts": ["Some of these results are doubtful; see the notes after them."], "with_the_guest_on_the_face_of_the_wire": {"form": "in place of Si, in the outermost plane of the face of WSi2", "r²SCAN": {"site_without_the_guest": {"neighbours": "4 Si at a mean 2.62 Å and 4 W at a mean 2.62 Å"}, "guest_to_neighbours_A": {"Si": [2.57, 2.65, 2.66, 2.72], "W": [2.62, 2.62, 2.63, 2.69]}, "largest_move_of_the_host_A": 0.16, "guest_Bader_charge_e": 0.34, "guest_Hirshfeld_moment_muB": 0.0, "change_in_work_function_eV": 0.26, "segregation_energy_eV": -3.33}, "PBEsol": {"guest_Hirshfeld_moment_muB": 0.0}, "RPBE": {"guest_Hirshfeld_moment_muB": 0.0}, "change_in_work_of_separation_eV_per_guest": {"r²SCAN": 0.03, "PBEsol": 0.03, "RPBE": -0.09}, "at_this_coverage": {"r²SCAN": {"J_m2": 0.01, "percent_of_the_clean_work": 0.2}}, "agreement": "In RPBE it lowers the work of separation of the interface. In r²SCAN and PBEsol the value is within 0.05 eV of zero. They span 0.12 eV, or 133% of the largest."}, "with_the_guest_on_the_face_of_the_other_material": {"form": "1.8 Å beyond the outermost plane of the face of SiC, with one Si site left empty on the other face", "r²SCAN": {"site_without_the_guest": {"neighbours": "4 Si at a mean 2.62 Å and 4 W at a mean 2.62 Å"}, "guest_to_neighbours_A": {"Si": [2.46, 2.47, 2.48], "C": [2.54]}, "largest_move_of_the_host_A": 0.12, "guest_Bader_charge_e": 0.08, "guest_Hirshfeld_moment_muB": 2.52, "change_in_work_function_eV": -0.57, "segregation_energy_eV": -0.41}, "PBEsol": {"guest_Hirshfeld_moment_muB": 2.12}, "RPBE": {"guest_Hirshfeld_moment_muB": 2.41}, "change_in_work_of_separation_eV_per_guest": {"r²SCAN": 2.94, "PBEsol": 3.25, "RPBE": 2.59}, "at_this_coverage": {"r²SCAN": {"J_m2": 0.66, "percent_of_the_clean_work": 19.3}}, "agreement": "The methods agree on the sign. In r²SCAN, PBEsol and RPBE it raises the work of this parting, which isn't the easiest. They span 0.66 eV, or 20% of the largest."}, "notes_on_the_results": {"doubts": ["In r²SCAN, PBEsol and RPBE, on the faces, the cell without the guest is magnetic, and the guest can change its moments."]}}, "structure": {"about": "The lowest form at the interface, relaxed in r²SCAN, in Å, from the guest outwards. The interface is normal to z.", "cell": [[9.029, 0.0, 0.0], [4.459, 7.851, 0.0], [-0.456, -0.265, 24.148]], "atoms": "W 0.00 0.00 0.00; C -0.03 -0.53 2.31; Si 1.60 0.40 1.93; Si -1.66 0.40 1.89; W 0.02 -2.49 -0.82; Si -2.26 -1.19 -0.71; Si 2.26 -1.21 -0.72; W 2.22 1.42 -0.61; Si -0.03 2.71 -0.34; W -2.26 1.43 -0.64; Si 0.00 -2.36 1.70; Si 1.08 0.80 -2.79; W -1.13 -0.50 -2.90; Si -0.05 2.91 2.01; Si 1.14 -1.79 -2.93; C 1.47 2.07 2.66; Si -1.14 2.10 -2.82; C -1.57 2.07 2.63; C 3.00 -0.60 2.55; C -3.05 -0.61 2.53; C -1.54 -3.21 2.38; C 1.53 -3.19 2.40; Si 3.11 -2.33 1.82; Si -3.13 -2.34 1.81; Si -0.03 -0.57 4.35; Si -1.14 -3.13 -2.94; Si 2.91 2.84 1.81; Si 2.27 -3.80 -0.65; Si -2.25 -3.81 -0.65; W 3.39 -0.49 -2.90; Si -3.39 0.82 -2.84; Si 4.50 0.16 -0.43; W 1.09 3.42 -2.88; Si -3.40 -1.81 -2.87; Si 4.48 0.28 1.90; Si 3.35 2.11 -2.87; Si -0.02 0.18 -5.14; Si 1.47 2.04 4.49; W -4.50 -2.46 -0.60; Si -1.57 2.04 4.48; C -0.04 1.15 5.05; Si 4.50 2.78 -0.64; Si 2.99 -0.60 4.43; Si -3.05 -0.60 4.41; C -1.52 -1.47 4.97; C 1.47 -1.46 5.01; C 4.46 2.04 2.49; Si -1.52 -3.21 4.32; Si 1.51 -3.21 4.35; W 0.00 -2.45 -5.17; Si -2.26 -1.13 -5.14; Si 2.26 -1.12 -5.14; W 2.23 1.49 -5.15; W -2.28 1.49 -5.15; Si -0.03 2.79 -5.14; C 2.98 1.14 5.08; C -3.07 1.14 5.05; C -4.52 -3.22 2.65; C 1.47 3.79 5.08; C -1.58 3.79 5.08; Si 4.46 2.02 4.39; Si 2.27 -3.75 -5.15; Si -2.27 -3.76 -5.16; Si 4.50 0.18 -5.15; Si 5.99 2.86 1.81; C -4.54 -1.46 5.10; Si -0.04 1.13 6.94; Si -5.62 -3.12 -2.87; Si -4.52 -3.20 4.49; W 5.61 3.41 -2.91; Si -1.52 -1.49 6.89; Si 1.48 -1.48 6.95; W -4.51 -2.44 -5.15; Si 4.48 2.79 -5.16; W -1.15 -0.46 -7.40; Si 1.11 0.86 -7.42; Si -3.07 1.13 6.93; Si 2.97 1.12 6.97; C 4.45 3.78 4.98; C -1.55 0.25 7.51; Si 1.11 -1.77 -7.43; C 1.45 0.26 7.62; Si -1.17 2.16 -7.41; C -0.02 -2.36 7.54; Si 1.46 3.76 6.94; Si -1.57 3.76 6.95; C -0.04 2.89 7.55; Si -1.13 -3.07 -7.43; W 3.37 -0.46 -7.39; Si -3.39 0.86 -7.42; W 1.08 3.47 -7.41; Si -3.40 -1.77 -7.42; Si 3.34 2.16 -7.42; Si -4.55 -1.47 6.98; C -3.03 -2.34 7.56; C 2.98 -2.37 7.63; C 2.96 2.87 7.56; C 4.48 0.26 7.64; Si 4.45 3.75 6.88; Si -1.55 0.23 9.38; Si 1.46 0.23 9.56; Si -0.05 0.22 -9.70; Si -0.03 -2.38 9.43; Si -5.63 -3.07 -7.42; Si -0.03 2.88 9.44; W 5.60 3.47 -7.41; Si 2.24 -1.09 -9.64; W -0.01 -2.40 -9.66; C 5.95 2.87 7.52; W 2.22 1.53 -9.64; W -2.29 1.53 -9.63; Si -2.26 -1.10 -9.72; C -0.11 -0.65 10.13; Si -0.04 2.84 -9.75; Si -3.02 -2.36 9.43; C -1.55 1.99 9.93; Si 2.98 -2.38 9.56; Si 2.97 2.86 9.43; C 1.47 2.02 10.18; Si 4.48 0.24 9.55; C -2.99 -0.63 10.13; C 2.97 -0.64 10.14; C -1.53 -3.26 10.00; Si 4.49 0.22 -9.64; Si 2.25 -3.73 -9.70; Si -2.27 -3.71 -9.75; C 1.44 -3.31 10.13; W -4.53 -2.40 -9.64; Si 4.47 2.85 -9.72; C 4.49 2.03 10.13; Si 5.95 2.86 9.38; C -4.49 -3.26 10.18; Si 1.07 0.87 -11.90; W -1.16 -0.40 -11.96; Si 1.12 -1.71 -11.89; Si -1.61 1.95 11.80; W 3.37 -0.41 -11.78; Si -3.40 0.91 -11.85; Si -1.58 -3.28 11.88; W 1.08 3.52 -11.92; Si -3.44 -1.72 -12.00; Si 3.32 2.17 -12.00; Si -5.68 -3.04 -11.90; W 5.60 3.50 -11.96"}, "run_times": ["relaxations with the learned potential PET-MAD, which propose the guest's sites, 3 runs (81 to 144 atoms): 35 to 154 s each on 16 vCPUs (AMD EPYC, Intel Xeon).", "r²SCAN relaxation, 16 runs (81 to 144 atoms): 47 to 1,395 s each on 8 vCPUs (AMD EPYC, Intel Xeon).", "r²SCAN single point, with a search for lower electronic states, in the DFT code, 4 runs (81 atoms): 194 to 348 s each on 8 vCPUs (AMD EPYC).", "PBEsol stresses of the perfect crystal, for its lattice, in the DFT code (3 atoms): 22 s on 16 vCPUs (AMD EPYC).", "PBEsol single point, with a search for lower electronic states, in the DFT code, 4 runs (81 atoms): 87 to 216 s each on 8 vCPUs (AMD EPYC).", "RPBE stresses of the perfect crystal, for its lattice, in the DFT code (3 atoms): 25 s on 16 vCPUs (AMD EPYC).", "RPBE single point, with a search for lower electronic states, in the DFT code, 4 runs (81 atoms): 115 to 234 s each on 8 vCPUs (AMD EPYC).", "r²SCAN single point, with a search for lower electronic states, in the DFT code, 8 runs (144 atoms): 178 to 339 s each on 16 vCPUs (AMD EPYC, Intel Xeon).", "PBEsol single point, with a search for lower electronic states, in the DFT code (144 atoms): 138 s on 16 vCPUs (AMD EPYC).", "PBEsol single point, with a search for lower electronic states, in the DFT code, 4 runs (144 atoms): 21 to 45 s each on one H200.", "RPBE single point, with a search for lower electronic states, in the DFT code (144 atoms): 129 s on 16 vCPUs (AMD EPYC).", "RPBE single point, with a search for lower electronic states, in the DFT code, 4 runs (144 atoms): 16 to 47 s each on one H200.", "r²SCAN single point, with a search for lower electronic states, in the DFT code, 3 runs (144 atoms): 59 to 76 s each on one H200.", "r²SCAN relaxation (432 atoms): 17 s on one H100.", "r²SCAN single point, with a search for lower electronic states, in the DFT code, 2 runs (432 atoms): 44 to 51 s each on one H100.", "PBEsol single point, with a search for lower electronic states, in the DFT code, 2 runs (432 atoms): 22 to 29 s each on one H100.", "RPBE single point, with a search for lower electronic states, in the DFT code, 2 runs (432 atoms): 22 to 31 s each on one H100."]}